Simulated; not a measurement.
{"material": "amorphous Ge₃₆P₁₃Te₅₁", "family": "selector and phase-change alloys", "design": {"base": "Te", "second": "Ge", "second_percent": 36, "third": "P", "third_percent": 13, "fourth": null, "fourth_percent": 0}, "nominal_atomic_percent": {"Ge": 36.0, "P": 13.0, "Te": 51.0}, "method": "A learned potential (a NEP) cooled 6 melts of about 100 atoms (starting temperature 1200 K) at 0.7 K/ps, under 0.3 GPa, and another, PET-MAD, annealed them. r²SCAN+rVV10 then relaxed each glass's atoms and volume at 0 K. The melts were cooled under a load, which was chosen to bring six trial glasses near their measured densities. So fast a quench leaves more disorder than a real glass has, and the composition may really crystallise or unmix. The cells were relaxed in r²SCAN+rVV10 at one k-point, without spin, first by VASP and then more tightly by our DFT code, which moved a cell's atoms by up to 0.19 Å. The density, the neighbours, the spectrum and HSE06's levels are our DFT code's, of the cells as it left them. The moduli, the formation energy and any dielectric constant are VASP's, of the cells as VASP had left them. A cell counts as relaxed if no force is over 0.15 eV/Å. A learned potential proposes how the ions follow a strain or a field, and directions in which it slides are pinned. That can leave one cell's modulus a fifth too high. The moduli are Voigt's averages, an upper bound. Neighbours are counted within 0.4 Å of the sum of their covalent radii but not across four-membered rings, and their means are over the atoms. The mean bond length averages each kind of bond's median. The formation energy is from the elements' crystals and molecules, whose runs had their own cutoff and k-meshes, with no correction. The electrons' responses are plain r²SCAN's. The spectrum is our DFT code's, of independent electrons on a 2×2×2 mesh, with the empty bands raised by HSE06's shift. Tauc's line is fitted where α is 100,000 to 400,000 per cm. The index is at 1550 nm, from that spectrum alone. The index leaves out the defects' absorption, below the Tauc gap or under 0.25 eV in r²SCAN. A nearly gapless cell's index can be a fifth from the others'. The gap between a cell's HSE06 levels is left out where its gap at Γ in r²SCAN+rVV10 is under 0.25 eV, as such a cell may have a lower state with spin. In plain r²SCAN the mean gap of the cells whose HSE06 gaps are given is 0.47 eV at Γ, but 0.22 eV on the spectrum's mesh, so a gap at Γ can overstate a cell's band gap.", "check_against_measurements": {"summary": "Against measurements on chalcogenide films and glasses, this method's mean error, and its root-mean-square error in a change, were: density 3% low and 4% (32 cases, and 1 with no value); Young's modulus 14% low and 20% (32 cases); index 7% high and 11% (18 cases); dielectric constant κ 4% high and 24% (8 cases, and 2 with no value); Tauc gap 22% low and 29% (27 cases). Over amorphous materials of all sorts, they were 1% high and 2% for 50 bond lengths, and 1% high and 13% for 53 coordination numbers. Between like materials the Tauc gap did no better than predicting no change. There were too few cases to judge dielectric constant κ. No formation energy or thermal conductivity was compared. The check didn't have our DFT code's relaxation, spectra and levels, so the errors with those are untested.", "properties": {"density": {"bar": "met", "least_change_taken_as_resolved": "10%"}, "Young's modulus": {"bar": "missed, with an error in a change of 20%, against a bar of 13% and 44% for predicting no change", "least_change_taken_as_resolved": "22%"}, "refractive index": {"bar": "missed, with an error in a change of 11%, against a bar of 3.5% and 22% for predicting no change", "least_change_taken_as_resolved": "13%"}, "mean bond length": {"bar": "missed, with an error in a change of 2.7% among films, against a bar of 2% and 22% for predicting no change", "least_change_taken_as_resolved": "4%"}, "mean coordination number": {"bar": "missed, with an error in a change of 13% (15% among films), against a bar of 10% and 69% for predicting no change", "least_change_taken_as_resolved": "17%"}}, "failed": {"Tauc gap, between like materials": "an error in a change of 29%, against a bar of 9% and 24% for predicting no change"}}, "density_g_per_cm3": {"mean": 5.251, "standard_error": 0.033, "cells": 6}, "youngs_modulus_gpa": null, "refractive_index": {"mean": 4.529, "standard_error": 0.075, "cells": 6}, "tauc_gap_ev": {"mean": 0.444, "standard_error": 0.021, "cells": 6}, "mean_coordination": {"mean": 2.873, "standard_error": 0.017, "cells": 6}, "mean_bond_length_angstrom": {"mean": 2.625, "standard_error": 0.009, "cells": 6}, "formation_energy_ev_per_atom": {"mean": 0.071, "standard_error": 0.002, "cells": 6}, "reuss_lower_bound_on_youngs_modulus_gpa": null, "neighbours": {"Ge": {"Ge": {"number": 0.27, "median_distance_angstrom": 2.534}, "P": {"number": 0.381, "median_distance_angstrom": 2.409}, "Te": {"number": 2.847, "median_distance_angstrom": 2.694}}, "P": {"Ge": {"number": 1.051, "median_distance_angstrom": 2.409}, "P": {"number": 1.846, "median_distance_angstrom": 2.23}, "Te": {"number": 0.359, "median_distance_angstrom": 2.521}}, "Te": {"Ge": {"number": 2.007, "median_distance_angstrom": 2.694}, "P": {"number": 0.092, "median_distance_angstrom": 2.521}, "Te": {"number": 0.236, "median_distance_angstrom": 2.883}}}, "spectrum": {"note": "Near and below the gap it includes the defect states that so fast a quench leaves. There one cell's transition can dominate, and so coarse a mesh can exaggerate it. Points that those lowest transitions dominate are left out.", "photon_energy_ev": [0.9, 1.4, 1.9, 2.4, 2.9, 3.4], "epsilon_2": [7.784, 11.711, 13.506, 14.91, 15.396, 15.159]}, "each_cells_hse06_gap_between_levels_at_gamma_ev": [0.485, null, null, 0.846, 0.81, 0.635], "hse06_shift_of_the_spectrum_ev": 0.268, "each_cells_refractive_index": [4.366, 4.308, 4.52, 4.642, 4.547, 4.821], "notes_on_the_results": {"why_null": "Values of youngs_modulus_gpa and reuss_lower_bound_on_youngs_modulus_gpa that aren't known to be sound are left out.", "remarks": ["Cell 1 gave no response to a field. As VASP had left it, its gap in r²SCAN is under 0.25 eV, which is too narrow for a finite field.", "Cell 2 gave no response to a field. As VASP had left it, its gap in r²SCAN is under 0.25 eV, which is too narrow for a finite field.", "Cell 3 gave no response to a field. As VASP had left it, its gap in r²SCAN is under 0.25 eV, which is too narrow for a finite field.", "Cell 4 gave no response to a field. The electrons didn't reach self-consistency.", "HSE06's highest filled and lowest empty levels at Γ may be a defect's.", "HSE06's shift is how much further apart it puts the six levels on each side of the gap, on average, than r²SCAN does.", "Tauc's line is fitted to the cells' mean r²SCAN spectrum of independent electrons, raised by HSE06's shift, where α is 100,000 to 400,000 cm⁻¹.", "The cells that have a spectrum have a mean density of 5.251 g/cm³.", "These cells' mean spectrum absorbs at the index's wavelength (α is about 60,000 cm⁻¹), so that figure is the real part."]}, "run_times": ["melt and quench on a learned NEP in LAMMPS, and an anneal on PET-MAD-S 1.6, 6 runs (96 to 104 atoms): 1,350 to 1,699 s each on 4 vCPUs (AMD EPYC).", "r²SCAN+rVV10 relaxation in our DFT code, 6 runs (96 to 104 atoms): 60 to 228 s each on 8 vCPUs (AMD EPYC, Intel Xeon).", "r²SCAN optical spectrum and HSE06 levels in our DFT code, 6 runs (96 to 104 atoms): 114 to 185 s each on 16 vCPUs (AMD EPYC, Intel Xeon)."]}